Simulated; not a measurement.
{"formula": "Na4NiCr3Se8", "space_group": "R-3m", "property": "Bader charges", "method": {"name": "r²SCAN, with Bader's analysis of the density", "program": "our DFT code", "known_error": "In our tests on over 100 crystals, our DFT code's and VASP's mean charges of an element differed by 0.01 e in the median, and by about 0.3 e at most, in perchlorates, where our DFT code's match a calculation with all the electrons."}, "notes": ["Sites are numbered by element in the order of the structure's list, and are given only where an element's atoms differ by 0.05 e or more.", "A Bader charge is not an oxidation state: in a salt it's usually smaller, and in an alloy it also counts how the atoms share the space.", "Our own script averages the atoms' charges, and gives any maximum of the density on a bond between two like atoms of a non-metal or metalloid to those atoms.", "Electrons between the atoms, as in an electride, count as an atom's unless the density has a maximum there.", "The remaining notes are on the crystal's structure and ground state.", "Without a U, r²SCAN can turn an insulating sulfide or selenide with moments into a metal, as r²SCAN did GaV₄S₈ in our tests, though most such metals had no gap in HSE06 either.", "r²SCAN can give a metal moments that are too large, or that the real one lacks, and can choose the wrong order."], "caution": "The crystal's structure or ground state is in some doubt; see the notes after the results.", "values": {"mean_charges_e": {"Na": 0.85, "Ni": 0.68, "Cr": 1.29, "Se": -0.99}, "charges_of_unlike_sites_e": {"Se1": -1.07, "Se2": -0.97}, "mean_basin_volumes_Å3": {"Na": 9.4, "Ni": 11.3, "Cr": 10.7, "Se": 30.7}}, "structure": {"cell": {"a": 7.47, "c": 20.306}, "sites": [["Na", "3a", 0, 0, 0], ["Na", "9e", 0.5, 0, 0], ["Ni", "3b", 0, 0, 0.5], ["Cr", "9d", 0.5, 0, 0.5], ["Se", "6c", 0, 0, 0.2347], ["Se", "18h", 0.1647, 0.8353, 0.5661]], "relaxed_in": "r²SCAN", "starting_structure": "a calculated one from the Alexandria database"}, "ground_state": {"method": "r²SCAN", "program": "our DFT code", "energy_above_hull_meV_per_atom": 21, "magnetic_order": "ferrimagnetic", "kind_of_order_is_decided_in_this_method": false}, "notes_on_the_results": {"notes": ["The remaining notes are on the crystal's structure and ground state.", "The magnetic order is undecided, since the lowest states are too close to rank with confidence."]}, "run_times": {"this_property": ["Our DFT code, r²SCAN single point with Bader charges (16 atoms, 784 k-points, spin-polarised): 93 s on 16 vCPUs (Intel Xeon)."]}}